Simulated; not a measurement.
{"series": "Decomposition of WO(L)3 in the gas", "what_changes": "the ligand L", "about": "These values are gathered from the members' own records, and the series may have further members that aren't given here. A pair of members is compared in the methods that have both. The methods disagree on it if two put it in opposite orders, each by more than any stated margin, and it's otherwise too close to tell if one is within that margin. Signs are counted likewise. A percentage is null where the mean size is within the margin. Agreement between methods doesn't show that they're right.", "quantities": [{"quantity": "log10 of the forward rate per second of the first step of decomposition, or of a ceiling on it, at 300 °C", "methods_and_checks": ["Single points in Gaussian bases in the DFT code, on PBE0-D3(BJ) structures, for the single steps that a search with the learned potential OrbMol-v2 found likeliest. Saddles have transition-state theory's rates, and bonds that break without one a ceiling, from rejoining at every collision. The rates are for 10 Pa of the vapour in 100 Pa of N2, and are forward ones alone, so less is lost where the products rejoin. Surfaces, chains and routes of several steps aren't counted, and can be far faster. Against 5 measured rates of silanes' and aluminium alkyls' eliminations at high pressure, the rates were off by a mean factor of 18.1 in ωB97M-V, 19.8 in PBE0-D3(BJ) and 86.0 in r²SCAN-D4. As free-energy barriers, in ωB97M-V, 8 differences between them of over 0.2 eV (0.68 on average) were 29% off, and 100% had the right sign. So ωB97M-V missed our pass mark (tenfold, with differences under 50% off and 85% right in sign). No transition metal's rate was checked, nor the slowing at low pressure."], "members": [{"member": "WOBr3", "note": "In ωB97M-V at 300 °C the fastest is WOBr3 → WOBr2 + Br, which has only a ceiling. It's for single molecules, with no oligomer counted. Its own record has doubts.", "ωB97M-V": -10.6, "PBE0-D3(BJ)": -12.0, "r²SCAN-D4": -13.1, "ωB97M(2)": -12.5, "CCSD(T)": -11.7}, {"member": "WOCl3", "note": "In ωB97M-V at 300 °C the fastest is WOCl3 → WOCl2 + Cl, which has only a ceiling. It's for single molecules, with no oligomer counted. Its own record has doubts.", "ωB97M-V": -16.7, "PBE0-D3(BJ)": -17.0, "r²SCAN-D4": -18.2, "ωB97M(2)": -17.2, "CCSD(T)": -16.3}, {"member": "WOI3", "note": "In ωB97M-V at 300 °C the fastest is WOI3 → WOI2 + I, which has only a ceiling. It's for single molecules, with no oligomer counted.", "ωB97M-V": -5.1, "PBE0-D3(BJ)": -6.9, "r²SCAN-D4": -7.6, "ωB97M(2)": -7.6, "CCSD(T)": -6.9}], "agreement": {"margin": 0.5, "all methods": {"on_each_member's_sign": {"agree": 3, "disagree": 0}, "on_each_pair's_order": {"agree": 3, "disagree": 0}}, "PBE0-D3(BJ) against ωB97M-V": {"on_each_member's_sign": {"agree": 3, "disagree": 0}, "on_each_pair's_order": {"agree": 3, "disagree": 0}, "mean_difference": -1.17, "mean_absolute_difference_as_percent_of_the_mean_size": 10.8, "mean_absolute_difference_in_changes_between_members_as_percent_of_their_mean_size": 12.9}, "r²SCAN-D4 against ωB97M-V": {"on_each_member's_sign": {"agree": 3, "disagree": 0}, "on_each_pair's_order": {"agree": 3, "disagree": 0}, "mean_difference": -2.17, "mean_absolute_difference_as_percent_of_the_mean_size": 20.1, "mean_absolute_difference_in_changes_between_members_as_percent_of_their_mean_size": 8.6}, "ωB97M(2) against ωB97M-V": {"on_each_member's_sign": {"agree": 3, "disagree": 0}, "on_each_pair's_order": {"agree": 3, "disagree": 0}, "mean_difference": -1.63, "mean_absolute_difference_as_percent_of_the_mean_size": 15.1, "mean_absolute_difference_in_changes_between_members_as_percent_of_their_mean_size": 17.2}, "CCSD(T) against ωB97M-V": {"on_each_member's_sign": {"agree": 3, "disagree": 0}, "on_each_pair's_order": {"agree": 3, "disagree": 0}, "mean_difference": -0.833, "mean_absolute_difference_as_percent_of_the_mean_size": 10.2, "mean_absolute_difference_in_changes_between_members_as_percent_of_their_mean_size": 19.0}}}]}